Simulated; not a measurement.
{"formula": "Ba2BiScO5", "space_group": "Cmc2_1", "property": "electric field gradients and quadrupole couplings", "method": {"name": "r²SCAN", "program": "dft", "known_error": "In our tests on 74 crystals, 83 quadrupole couplings of various elements lay typically 10% from the measured ones, and within 25% four times in five, though small ones can be far off."}, "notes": ["The gradients are for atoms at rest. Vzz is the tensor's principal value of largest size. A coupling is the size of eQVzz/h, for the isotope's tabulated quadrupole moment Q (Stone, IAEA, INDC(NDS)-0833, 2021, and for Bi arXiv:2503.19488). A site's number counts its element's sites in the structure's order. The gradients are calculated with harder PAW data than usual, which can change the gradients at elements other than Bi by about a tenth.", "Spin–orbit coupling is left out, which can move the gradients at and beside Bi. In our tests it moved some heavy elements' by next to nothing, and Bi's in Bi₂Se₃ by over half.", "The remaining notes are on the crystal's structure and ground state.", "With spin–orbit coupling a gap in r²SCAN is usually too narrow, so it needn't be nearer the real one than the gap without."], "caution": "Some of these results are doubtful; see the notes after them.", "structure": {"cell": {"a": 3.636, "b": 15.029, "c": 11.19}, "sites": [["Ba", "4a", 0, 0.1057, 0], ["Ba", "4a", 0, 0.1351, 0.3874], ["Bi", "4a", 0, 0.2118, 0.6801], ["Sc", "4a", 0, 0.4712, 0.2291], ["O", "4a", 0, 0.0655, 0.6557], ["O", "4a", 0, 0.286, 0.0397], ["O", "4a", 0, 0.3293, 0.3048], ["O", "4a", 0, 0.3995, 0.6796], ["O", "4a", 0, 0.4932, 0.8986]], "relaxed_in": "r²SCAN", "starting_structure": "a calculated one from the Alexandria database"}, "values": {"sites": {"Ba1": {"Vzz_1e21_V_per_m2": -6.79, "asymmetry": 0.21, "isotope": "137Ba", "quadrupole_coupling_size_MHz": 38.8, "highest_NQR_line_MHz": 19.5}, "Ba2": {"Vzz_1e21_V_per_m2": 7.58, "asymmetry": 0.61, "isotope": "137Ba", "quadrupole_coupling_size_MHz": 43.3, "highest_NQR_line_MHz": 22.9}, "Bi": {"Vzz_1e21_V_per_m2": -13.5, "asymmetry": 0.99, "isotope": "209Bi", "quadrupole_coupling_size_MHz": 138, "highest_NQR_line_MHz": 21.1}, "Sc": {"Vzz_1e21_V_per_m2": -1.54, "asymmetry": 0.41, "isotope": "45Sc", "quadrupole_coupling_size_MHz": 8.21, "highest_NQR_line_MHz": 1.73}, "O1": {"Vzz_1e21_V_per_m2": 4.99, "asymmetry": 0.41, "isotope": "17O", "quadrupole_coupling_size_MHz": 3.09, "highest_NQR_line_MHz": 0.898}, "O2": {"Vzz_1e21_V_per_m2": 4.95, "asymmetry": 0.93, "isotope": "17O", "quadrupole_coupling_size_MHz": 3.07, "highest_NQR_line_MHz": 0.82}, "O3": {"Vzz_1e21_V_per_m2": 3.21, "asymmetry": 0.54, "isotope": "17O", "quadrupole_coupling_size_MHz": 1.99, "highest_NQR_line_MHz": 0.566}, "O4": {"Vzz_1e21_V_per_m2": -1.37, "asymmetry": 0.42, "isotope": "17O", "quadrupole_coupling_size_MHz": 0.849, "highest_NQR_line_MHz": 0.247}, "O5": {"Vzz_1e21_V_per_m2": 1.91, "asymmetry": 0.78, "isotope": "17O", "quadrupole_coupling_size_MHz": 1.18, "highest_NQR_line_MHz": 0.324}}}, "ground_state": {"method": "r²SCAN", "program": "dft", "energy_above_hull_meV_per_atom": 99, "magnetic_order": "none"}, "notes_on_the_results": {"notes": ["By Löwdin's projections, Bi's p orbital along the axis of Vzz holds 0.61 electrons, and the two across it 0.57 each on average. These counts move charge from anions to cations, so they compare only between sites with like neighbours, and to about 0.03 electron. In our tests an imbalance of under 0.2 electron followed the gradient poorly.", "Where the asymmetry is near 1, Vzz's sign and axis say little.", "The remaining notes are on the crystal's structure and ground state.", "Without spin–orbit coupling, a wide gap in r²SCAN of an oxide of Bi is typically within about 10% of the measured edge of absorption."]}, "run_times": {"this_property": ["r²SCAN single point with electric field gradients (18 atoms, 144 k-points, 800 eV cutoff): 91 s on 4 vCPUs (AMD EPYC).", "r²SCAN single point (18 atoms, 144 k-points): 61 s on 4 vCPUs (AMD EPYC).", "Together these used 10 vCPU-minutes."]}}